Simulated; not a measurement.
{"formula": "Cs2SeO3", "space_group": "P-3m1", "property": "band gap", "method": {"name": "HSE06, without phonons or spin–orbit coupling, but for the values that name the coupling", "program": "dft", "known_error": "In our tests on crystals other than halides to which it gave 4 to 6 eV, HSE06 missed 14 measured band gaps by 0.4 eV on average, nearly always too narrow, and 28 edges of absorption by as much, either way."}, "notes": ["HSE06's band edges were sought on its k-mesh, at points where the ground state's bands lie at or near their edges, and where its own levels pointed to a narrower gap. So a place that symmetry doesn't fix is usually taken from those bands, and is only rough.", "Coordinates of k are in the reciprocal axes of the conventional cell."], "structure": {"cell": {"a": 6.631, "c": 7.916}, "sites": [["Cs", "1a", 0, 0, 0], ["Cs", "1b", 0, 0, 0.5], ["Cs", "2d", "1/3", "2/3", 0.1534], ["Se", "2d", "1/3", "2/3", 0.6804], ["O", "6i", 0.1996, 0.8004, 0.7715]], "relaxed_in": "r²SCAN", "starting_structure": "a calculated one from the Open Quantum Materials Database"}, "values": {"band_gap_eV": 5.52, "gap_type": "indirect", "valence_top_at": "L", "conduction_bottom_at": "K", "least_direct_gap_eV": 5.6, "least_direct_gap_at": "near k = (0.36, 0.01, 0.34)", "band_gap_with_spin_orbit_eV": 5.52}, "ground_state": {"method": "r²SCAN", "program": "dft", "energy_above_hull_meV_per_atom": 0, "band_gap_eV": 4.63, "magnetic_order": "none"}, "notes_on_the_results": {"notes": ["Spin–orbit coupling doesn't change the gap in r²SCAN on this structure, and so is taken not to change HSE06's.", "The remaining notes are on the crystal's structure and ground state.", "The crystal's relaxation began in space group P-3 with 12 atoms in the primitive cell, and ended within 0.03 Å of the higher symmetry of space group P-3m1."]}, "run_times": {"this_property": ["HSE06 single point with band energies (12 atoms, 18 k-points, bands at 3 k-points): 19 s on 16 vCPUs (Intel Xeon).", "r²SCAN+SOC single point with band energies (12 atoms, 36 k-points, with a search for the band edges over many further k-points): 6 s on 16 vCPUs (AMD EPYC).", "Together these used 6.7 vCPU-minutes.", "Of these, the runs added for a study of the band edges with spin–orbit coupling (methods run: r²SCAN+SOC) used 96 vCPU-seconds.", "A calculation may also rest on runs that weren't added for it."]}}